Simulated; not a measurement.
{"formula": "CsAgPSe3", "space_group": "P2_1/c", "property": "lattice thermal conductivity", "of": {"temperature_K": 600}, "method": {"name": "the phonons' Boltzmann equation with three-phonon, four-phonon and isotope scattering, and wave-like tunnelling between branches, on forces from r²SCAN+rVV10", "program": "The DFT code, phono3py 4.13 and FourPhonon 1.3, with our own scripts for the force constants", "known_error": "In our tests near 300 K, some in PBEsol, crystals that were too anharmonic for this method or had imaginary modes came out at 0.3 to 4 times the measured value."}, "notes": ["The crystal is taken as perfectly ordered, and any mixing of its elements on one kind of site, as in a solid solution, would usually lower the conductivity, and greatly if their masses differ widely.", "An element's sites are numbered in the order in which the structure lists them.", "Wavevectors q are in the reciprocal axes of the conventional cell.", "The remaining notes are on the crystal's structure and ground state.", "r²SCAN+rVV10 puts Cu's and Ag's filled d levels too high, so such a compound's gap is typically 0.6 to 1.1 eV too narrow, and can close."], "caution": "Some of these results are doubtful; see the notes after them.", "structure": {"cell": {"a": 6.784, "b": 12.468, "c": 10.251, "beta": 125.39}, "sites": [["Cs", "4e", 0.2425, 0.1676, 0.4877], ["Ag", "4e", 0.1801, 0.561, 0.639], ["P", "4e", 0.3468, 0.5409, 0.3834], ["Se", "4e", 0.0672, 0.0829, 0.7469], ["Se", "4e", 0.2379, 0.6808, 0.457], ["Se", "4e", 0.4926, 0.5922, 0.2514]], "relaxed_in": "r²SCAN+rVV10", "starting_structure": "a calculated one from the Materials Project"}, "values": {"conductivity_W_per_m_K": null}, "ground_state": {"method": "r²SCAN+rVV10", "program": "dft", "energy_above_hull_meV_per_atom": 0, "magnetic_order": "none"}, "notes_on_the_results": {"notes": ["The conductivity isn't settled, since at 600 K the calculated widths of its phonons are on average 13.4% of their frequencies, and we trust this perturbation theory only up to 8%. Without four-phonon scattering, whose calculated rates are unsure once they are so high, the mean width would be 6.8%. The fitted force constants give no imaginary phonon.", "The solution itself came to 0.27 W/(m K), as a mean over directions. That and the figures below may be far off, and count as no values. In our tests, crystals that were too anharmonic mostly came out at 0.4 to 0.9 times their measured conductivities, but CuI at 4 times. The force constants were fitted to the forces in 70 randomly displaced supercells, with Born charges found by perturbation theory with r²SCAN.", "By direction, the solution came to 0.35 W/(m K) along a, 0.25 along b and 0.29 along c, and its principal values are 0.20, 0.25 and 0.35. The lowest lies 13° from the normal to a and b.", "The heat capacity is 1.38 MJ/(m³ K). In displacements as large as classical thermal motion's, the cubic forces are 29% of the harmonic ones. The strongest bonds set that figure, which says little of a loosely held atom. Over all the modes, most of which carry little heat, the phonons' widths are on average 13.4% of their frequencies, and would be 6.8% without four-phonon scattering. Four-phonon collisions make 34% of the scattering of those that carry the heat.", "Half of the heat is carried by phonons below 18 cm⁻¹, and nine tenths below 91, in a spectrum that reaches 465 and whose widest gap runs from 302 to 430. Half is carried by free paths of over 3.1 nm, in modes that hold 0.69% of the heat capacity. Half is carried by phonons that are faster than 1.1 km/s, and half by those that live longer than 2.5 ps. These medians follow whichever modes still carry the heat, so more scattering can raise them.", "By frequency, in steps of 20 cm⁻¹ from zero, the shares of the heat are 54, 20, 9, 5, 2, 3, 1 and 2%, with 4% above 160. By branch, counted from the lowest at each wavevector, the first 6 carry 24, 18, 15, 3, 3 and 3%, and the other 66 together 33%.", "These are the 8 modes with the largest shares of the heat on this mesh of 225 wavevectors, each with its number of equivalent wavevectors, its frequency, speed and lifetime, and their joint share: branch 3 at q = (0, 1/5, 0), ×2, 13 cm⁻¹, 2.4 km/s, 13 ps, 5.6%; branch 1 at q = (1/9, 0, −1/5), ×2, 7 cm⁻¹, 1.2 km/s, 29 ps, 4.3%; branch 3 at q = (0, 0, 1/5), ×2, 17 cm⁻¹, 2.0 km/s, 7.1 ps, 2.7%; branch 2 at q = (0, 1/5, 1/5), ×4, 10 cm⁻¹, 1.6 km/s, 6.6 ps, 2.6%; branch 3 at q = (1/9, 0, 0), ×2, 16 cm⁻¹, 2.3 km/s, 4.9 ps, 2.4%; branch 2 at q = (0, 1/5, 0), ×2, 9 cm⁻¹, 1.6 km/s, 12 ps, 2.3%; branch 1 at q = (1/9, 1/5, −1/5), ×4, 10 cm⁻¹, 1.5 km/s, 6.3 ps, 2.3%; branch 1 at q = (0, 1/5, 0), ×2, 6 cm⁻¹, 1.1 km/s, 20 ps, 2.0%. The modes nearest Γ also stand for the longer waves that the mesh misses, so their shares, and those of the lowest frequencies, depend on the mesh. The four-phonon rates are sampled at random, so the lifetime and share of a mode that is scattered mostly that way can be far off.", "It would be 30% higher without four-phonon scattering, the same with one isotope of each element, and the same by relaxation times, which treat every collision as resisting the flow. Tunnelling between modes gives 61% of it, or 0.16 W/(m K), which is left out of the shares of the heat above. Our own correction for the longest sound waves, which phono3py's mesh samples poorly, gives 6% of the conductivity. In grains of 100 nm, whose walls scatter every phonon, it is 0.26 W/(m K), or 96% as much. That includes 0.16 W/(m K) of tunnelling, which was calculated again with the walls' scattering added to the modes' widths. Of the heat in those grains, tunnelling aside, half is carried below 19 cm⁻¹ and nine tenths below 101, and the lowest three branches carry 55%. With tunnelling, the conductivity within such a grain is 0.34 W/(m K) along a, 0.24 along b and 0.28 along c. Tunnelling isn't calculated again for the mean values without four-phonon scattering and with one isotope of each element, but is held at 0.16 W/(m K).", "By the fitted force constants, the lowest optical mode at Γ is 24 cm⁻¹, with 58% of its kinetic energy on Ag and 36% on Se (22% on Se3 and 13% on Se2); and the lowest mode of the waves that double the cell, at q = (0, 1/2, 0), is 15 cm⁻¹, moving the atoms mostly along a, with 46% of its kinetic energy on Se (16% on Se3 and 16% on Se1), 27% on Cs and 21% on Ag. Under 40 cm⁻¹ the fit can be off by tens of cm⁻¹, and can hide a weak instability. A mode can be low because its atoms are heavy, so these shares needn't show which atom is held most loosely.", "At 600 K its phonons are strongly damped. Heat then also shifts their frequencies, which is left out, and can change the value by a third or more.", "A separate calculation of its harmonic spectrum, by frozen waves, found no imaginary mode at its own wavevectors."]}, "run_times": {"this_property": ["Drawing of randomly displaced supercells: 2 s on 4 vCPUs (AMD EPYC).", "r²SCAN+rVV10 single point, 74 runs: from 18 s (72 atoms, 4 k-points) to 4.0 min (72 atoms, 12 k-points) on 16 vCPUs (Intel Xeon), summing to 69 min.", "r²SCAN DFPT permittivity and Born charges with their ground state (24 atoms, 24 k-points, further k-points of its own for the field's response): 5.5 min on 4 vCPUs (Intel Xeon 6975P-C).", "phono3py and FourPhonon, phonon Boltzmann transport with three-phonon scattering and randomly sampled four-phonon processes, after a fit of force constants to given forces (24 atoms, 225 three-phonon q-points): 8.6 min on 16 vCPUs (Intel Xeon).", "Together these used 21 vCPU-hours."]}}